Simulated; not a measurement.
{"formula": "Cm2AsSe", "space_group": "R-3m", "property": "relaxed structure and formation energy", "method": {"name": "r²SCAN+rVV10", "program": "dft", "known_error": "On compounds of Pa to Cm in our tests, with or without rVV10, it missed over 50 measured formation enthalpies by 0.07 to 0.08 eV per atom and 147 volumes by 2.2% on average."}, "notes": ["DFT took every step of the relaxation. No distortion of lower symmetry was looked for, except any that an order of spins or orbitals brings, so the crystal may be unstable against one.", "The values with spin–orbit coupling rest on a further run, with no atom moved and the spins started along c. All the others leave it out. With Pa to Cm we haven't tested the coupling's effect on the formation energy against measurement, and it can differ much between functionals and between programs.", "The hull is built from a list of measured and predicted phases of these elements, in the same method. Most of those were relaxed by a learned potential and then loosely by DFT, which in a few left the potential's cell as it was.", "In our tests the cohesive energies of Th to Cm missed by up to 1 eV per atom.", "The density takes Cm's mass number as 247.", "The states at the Fermi level are averaged over about 0.1 eV.", "Nearly all the compounds of Cm from which the hull is built are copies of like elements' compounds, so a missing competing phase is likelier than usual.", "Curium has no stable isotope, so this crystal is radioactive."], "caution": "Some of these results are doubtful; see the notes after them.", "structure": {"cell": {"a": 4.161, "c": 20.32}, "sites": [["Cm", "6c", 0, 0, 0.2531], ["As", "3a", 0, 0, 0], ["Se", "3b", 0, 0, 0.5]], "relaxed_in": "r²SCAN+rVV10", "before_relaxation": {"source": "a guess, made by putting other elements into another crystal's structure, with its cell estimated from like compounds, by learned potentials and a fit to DFT's volumes", "space_group": "R-3m", "cell": {"a": 4.172, "c": 20.499}, "sites": [["Cm", "6c", 0, 0, 0.2538], ["As", "3a", 0, 0, 0], ["Se", "3b", 0, 0, 0.5]]}}, "values": {"formation_energy_eV_per_atom": -1.832, "energy_above_hull_meV_per_atom": 0, "cohesive_energy_eV_per_atom": 5.34, "band_gap_eV": 0.0, "states_at_fermi_level_per_eV_per_atom": 0.41, "unenhanced_sommerfeld_coefficient_mJ_per_K2_per_mol_of_atoms": 0.97, "density_g_per_cm3": 10.59, "volume_Å3_per_atom": 25.4, "magnetic_order": "antiferromagnetic", "kind_of_order_is_decided_in_this_method": true, "net_moment_μB_per_formula_unit": 0.0, "formation_energy_with_spin_orbit_eV_per_atom": -1.806, "band_gap_with_spin_orbit_eV": 0.0, "states_at_fermi_level_with_spin_orbit_per_eV_per_atom": 0.41, "dimensions_of_bonding": 3, "is_polar": false, "nearest_neighbours_Å": {"Cm–As": 2.9, "Cm–Se": 2.98}, "neighbours": {"Cm": "3 As at 2.90 Å and 3 Se at 2.98 Å [CmAs₃Se₃ octahedron]", "As": "6 Cm at 2.90 Å", "Se": "6 Cm at 2.98 Å"}, "lowest_mixture_of_other_formulas": [{"formula": "Cm3As2Se", "space_group": "Immm", "share_of_atoms": 0.5, "formation_energy_eV_per_atom": -1.778, "structure_is_by_analogy": true}, {"formula": "Cm3AsSe2", "space_group": "Immm", "share_of_atoms": 0.5, "formation_energy_eV_per_atom": -1.874, "structure_is_by_analogy": true}], "energy_above_that_mixture_meV_per_atom": -7}, "notes_on_the_results": {"notes": ["Through its 3 As and 3 Se, Cm shares edges with 12 Cm, and corners with 6 Cm (Cm–As/Se–Cm 180°).", "The formation energy is relative to antiferromagnetic distorted double hcp Cm, grey As and trigonal Se.", "Another structure of this formula, one built by analogy with a form of U₂AsSe, in space group I4_1/amd, lies 1 meV per atom above the crystal, which counts as a tie, and has nearly the same volume.", "The relaxed crystal is itself among the listed phases, one built by analogy with a form of Sm₂AsSe.", "In its magnetic order, a distortion strains the crystal by up to 0.5%, which is averaged out in the structure that is given.", "r²SCAN+rVV10 can choose the wrong magnetic order in a metal."]}, "run_times": {"relaxation_and_ground_state": ["r²SCAN+rVV10 single point, 6 runs (spin-polarised): from 30 s (4 atoms, 108 k-points) to 43 s (4 atoms, 338 k-points, light settings) on 4 vCPUs (Intel Xeon), summing to 3.6 min.", "r²SCAN+rVV10 single point, 6 runs (8 atoms, spin-polarised): from 6 s to 27 s (both of those: 196 k-points, light settings) on 16 vCPUs, summing to 1.9 min.", "r²SCAN+rVV10 relaxation, 3 runs (spin-polarised): from 36 s (4 atoms, 392 k-points, 4 steps) to 1.9 min (4 atoms, 2,048 k-points, 5 steps) on 16 vCPUs (Intel Xeon), summing to 3.7 min.", "r²SCAN+rVV10 single point with band energies (8 atoms, 420 k-points, bands at 324 k-points, spin-polarised): 1.9 min on 16 vCPUs (Intel Xeon).", "r²SCAN+rVV10 single point with density of states (8 atoms, 96 k-points, 768-point k-mesh for the density of states, spin-polarised): 43 s on 16 vCPUs (Intel Xeon).", "r²SCAN+rVV10+SOC single point with density of states (8 atoms, 96 k-points, 768-point k-mesh for the density of states): 7.5 min on 16 vCPUs (Intel Xeon).", "Together these used 4.4 vCPU-hours."]}}